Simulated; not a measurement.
{"formula": "Sc0.733Y0.267Se", "space_group": "Fm-3m", "property": "random alloy", "of": {"alloy": "Sc1-xYxSe", "x": 0.267}, "method": {"name": "r²SCAN on a special quasirandom cell of 60 atoms, at 0 K and without the entropy of mixing", "program": "The DFT code, and icet 4.0 for the arrangement", "known_error": "We have no test on such alloys, and in our tests on eight alloys of two metals, the mixing energy missed the measured or fitted one by 17 meV per atom on average, and by 48 in Cu–Au."}, "notes": ["Neither end member was found to have moments, and the cell was calculated without spin.", "The distances are means over each shared site's 6 nearest atoms.", "The formation energy is relative to hcp Sc (ferromagnetic in r²SCAN, unlike the real metal; the moments lower that metal by about 40 meV per Sc atom), hcp Y (ferromagnetic in r²SCAN, unlike the real metal; the moments lower that metal by about 40 meV per Y atom) and trigonal Se."], "structure": {"cell": {"a": 5.548}, "sites": [[{"Sc": 0.733, "Y": 0.267}, "4a", 0, 0, 0], ["Se", "4b", 0.5, 0.5, 0.5]], "relaxed_in": "r²SCAN", "starting_structure": "one between the relaxed ScSe and YSe, both begun in the structure of ScSe, which is a measured one from the Crystallography Open Database"}, "values": {"mixing_energy_meV_per_atom": 13.2, "interaction_parameter_eV_per_shared_site": 0.135, "formation_energy_eV_per_atom": -1.844, "density_g_per_cm3": 5.28, "volume_Å3_per_atom": 21.34, "volume_above_vegards_law_percent": 0.4, "mean_nearest_neighbour_distances_Å": {"Sc–Se": 2.75, "Y–Se": 2.83}}, "ground_state": {"method": "r²SCAN", "program": "dft", "energy_above_hull_meV_per_atom": 38}, "notes_on_the_results": {"notes": ["Among measured and predicted phases the hull is of ScSe (P6_3/mmc) and YSe (Fm-3m), and lies 25 meV per atom below the end members in this structure, from which the mixing energy is taken.", "The mixing energy takes the end members on the cell's own k-points, and would be 13.4 meV per atom with them on their usual meshes. In our tests on small cells of metals, the k-points left errors of up to 4 meV per atom in the mixing energy.", "The structure is the supercell's average, in ScSe's symmetry, and the atoms lie up to 0.14 Å from its sites. A learned potential took the relaxation's first steps, and DFT finished it.", "The ScSe on the hull lies 33 meV per atom below a measured form, which is in space group Fm-3m (COD 1537916)."]}, "run_times": {"this_property": ["r²SCAN single point, 8 runs: from 3 s (2 atoms, 6×6×6 k-mesh, spin-polarised) to 6 s (4 atoms, 864 k-points, spin-polarised, light settings) on 4 vCPUs (AMD EPYC), summing to 36 s.", "r²SCAN relaxation, 2 runs (2 atoms): 5 s (13×13×13 k-mesh, 4 steps) and 6 s (17×17×17 k-mesh, 2 steps) on 4 vCPUs (AMD EPYC).", "r²SCAN single point with band energies (2 atoms, 10×10×10 k-mesh, bands at 177 k-points): 4 s on 4 vCPUs (AMD EPYC).", "The learned potential PET-MAD, first guess at the structure, which DFT may not use (2 atoms): 9 s on 4 vCPUs (Intel Xeon).", "r²SCAN single point, 6 runs (2 atoms): from 4 s (6×6×6 k-mesh, spin-polarised) to 18 s (2,880 k-points) on 4 vCPUs (Intel Xeon), summing to 54 s.", "r²SCAN single point (60 atoms, 96 k-points): 3.7 min on 16 vCPUs (Intel Xeon).", "r²SCAN relaxation, 2 runs (2 atoms, 4 steps): 7 s (12×12×12 k-mesh) and 10 s (16×16×16 k-mesh) on 4 vCPUs (Intel Xeon).", "r²SCAN relaxation (60 atoms, 36 k-points, 4 steps): 2.5 min on 16 vCPUs (Intel Xeon).", "r²SCAN single point with band energies (2 atoms, 1,024 k-points, bands at 145 k-points): 8 s on 4 vCPUs (Intel Xeon).", "The learned potential PET-MAD, relaxations of the shaken end members, with the choice of their supercell (60 atoms): 25 s on 4 vCPUs (AMD EPYC).", "icet and the learned potential PET-MAD, search for a special quasirandom structure, and its relaxation to start DFT from (60 atoms): 33 s on 4 vCPUs (AMD EPYC).", "Together these used 1.9 vCPU-hours.", "Its runs, timed or not, include those on its pure end members."]}}